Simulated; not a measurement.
{"formula": "CsNaSe", "space_group": "P4/nmm", "property": "Seebeck coefficient against doping and temperature", "of": {"carriers": "holes"}, "method": {"name": "Boltzmann equation at a constant relaxation time, on r²SCAN's bands with spin–orbit coupling and without rVV10", "program": "The DFT code and BoltzTraP2 26.3.1", "known_error": "In our only tests with gaps over 1 eV in r²SCAN, on three oxides and TiCoSb, whose gaps reach 2.2 eV, it fell short of all 14 measured coefficients, typically by a third. Our checks add no k-points between the lines that a note describes, so a value can occasionally be off by several times what they show, above all where many bands cross near an edge, as in a supercell."}, "notes": ["Each mass is that of one parabolic band with as many holes and the same conductivity or Seebeck coefficient.", "The values without an axis are for grains of all orientations side by side.", "While one sign of carrier conducts, the coefficient depends on how the relaxation time changes with energy, and not on its length. The second set of values has scattering in proportion to the density of states, which in doped crystals missed measurements by more, nearly always falling short, and sometimes had the wrong sign.", "Doping only moves the Fermi level in the static crystal's bands, which is crude at 10²¹ per cm³. Phonon drag and polarons are left out, and whether the crystal can be so doped or so heated isn't calculated.", "The remaining notes are on the crystal's structure and ground state.", "The gap in r²SCAN+rVV10 is typically 20 to 30% too narrow, by our tests."], "caution": "Some of these results are doubtful; see the notes after them.", "structure": {"origin_choice": 2, "cell": {"a": 4.941, "c": 8.062}, "sites": [["Cs", "2c", 0.25, 0.25, 0.3505], ["Na", "2a", 0.75, 0.25, 0], ["Se", "2c", 0.25, 0.25, 0.8045]], "relaxed_in": "r²SCAN+rVV10", "starting_structure": "a measured one from the Crystallography Open Database"}, "values": {"net_doping_per_cm3": [1e+18, 1e+19, 1e+20, 1e+21], "seebeck_coefficient_microvolt_per_K": {"300 K": [521, 324, 145, 50], "600 K": [647, 450, 261, 134], "900 K": [744, 546, 352, 188]}, "seebeck_coefficient_with_scattering_by_density_of_states_microvolt_per_K": {"300 K": [462, 266, 86, -55], "600 K": [562, 364, 171, 7], "900 K": [636, 438, 242, 64]}, "seebeck_coefficient_by_axis_microvolt_per_K": {"a": {"300 K": [521, 325, 146, 59], "600 K": [652, 455, 267, 141], "900 K": [749, 551, 358, 192]}, "c": {"300 K": [519, 322, 138, -33], "600 K": [610, 412, 218, 59], "900 K": [696, 498, 303, 143]}}, "conductivity_over_relaxation_time_1e18_per_ohm_m_s": {"300 K": [0.02, 0.2, 1.8, 6.8], "600 K": [0.011, 0.11, 1.0, 6.2], "900 K": [0.007, 0.07, 0.67, 5.2]}, "conductivity_over_relaxation_time_by_axis_1e18_per_ohm_m_s": {"a": {"300 K": [0.026, 0.26, 2.2, 9.2], "600 K": [0.015, 0.15, 1.4, 8.5], "900 K": [0.0094, 0.093, 0.9, 7.2]}, "c": {"300 K": [0.0091, 0.09, 0.8, 2.0], "600 K": [0.0045, 0.044, 0.39, 1.7], "900 K": [0.0022, 0.022, 0.21, 1.3]}}, "fermi_level_below_the_valence_band_top_eV": {"300 K": [-0.09, -0.03, 0.04, 0.17], "600 K": [-0.27, -0.15, -0.02, 0.13], "900 K": [-0.48, -0.3, -0.12, 0.08]}, "conductivity_mass_in_electron_masses": {"300 K": [1.4, 1.4, 1.6, 4.2], "600 K": [2.5, 2.5, 2.7, 4.5], "900 K": [4.0, 4.1, 4.2, 5.4]}, "seebeck_mass_in_electron_masses": {"300 K": [1.2, 1.2, 1.2, 1.7], "600 K": [1.6, 1.6, 1.7, 2.6], "900 K": [2.3, 2.3, 2.4, 2.9]}, "highest_power_factor_over_relaxation_time_1e10_W_per_m_K2_s": {"300 K": 3.7, "600 K": 11, "900 K": 18}, "doping_at_that_power_factor_per_cm3": {"300 K": 8e+19, "600 K": 1e+21, "900 K": 1e+21}, "seebeck_coefficient_at_that_power_factor_microvolt_per_K": {"300 K": 161, "600 K": 134, "900 K": 188}, "gap_of_these_bands_eV": 2.68}, "ground_state": {"method": "r²SCAN+rVV10", "program": "dft", "energy_above_hull_meV_per_atom": 0, "magnetic_order": "none"}, "notes_on_the_results": {"notes": ["The bands have a gap of 2.68 eV, against a gap of 2.80 eV without spin–orbit coupling.", "Within 0.3 eV of their top, the valence bands have maxima at Z (one valley) and at Z (one valley, 0.22 eV lower). Valleys with a barrier of under 15 meV between them count as one. Where two bands cross, the interpolation can make the crossing look like a valley.", "The sums count the calculated bands' states within 1.2 eV of the band edges, with BoltzTraP2's limit on the Fermi function's argument (fd._FD_XMAX) set to 60. For the second set, our script finds the mean squared velocity at each energy in bins of 0.005 meV, on up to eight randomly shifted k-meshes.", "BoltzTraP2 interpolated the bands from 199 k-points that symmetry leaves distinct, and misses further points near the edges by about 1 meV. The crystal's lattice planes lie up to 8.1 Å apart, so each k-point near a band edge was put on a line of 12 across the zone, at right angles to those planes. As a check, the sums were repeated with lines of half as many, and with a Fourier series that is smoother from one line to the next, each time with other random shifts. That changes the given tables of Seebeck coefficients and conductivities by 2% or less, with a coefficient's size taken as at least 86 μV/K and at most 500.", "The highest power factor is sought among the dopings of 10¹⁷ to 10²¹ per cm³ that give the coefficient the carriers' own sign, and leave the Fermi level within 0.5 eV of the gap. At 600 and 900 K it is still rising at one of those limits.", "The remaining notes are on the crystal's structure and ground state.", "Learned potentials relaxed some other structures of this formula and put them higher, and DFT didn't calculate them, so one may still be lower."]}, "run_times": {"this_property": ["r²SCAN single point, 2 runs (6 atoms): 5 s (75 k-points) and 9 s (192 k-points) on 4 vCPUs (AMD EPYC).", "r²SCAN single point with band energies, 3 runs (6 atoms, 75 k-points): from 4 s (bands at 5 k-points) to 10 s (bands at 59 k-points) on 4 vCPUs (AMD EPYC), summing to 19 s.", "r²SCAN+SOC single point with band energies, 2 runs (6 atoms, 75 k-points): 7 s (bands at 30 k-points) and 7 s (bands at 47 k-points) on 16 vCPUs (AMD EPYC).", "r²SCAN+SOC single point with band energies (6 atoms, 75 k-points, bands at 19 k-points): 15 s on 4 vCPUs (AMD EPYC).", "r²SCAN+SOC single point with band energies (6 atoms, 75 k-points, bands at 133 k-points): 51 s on 4 vCPUs (Intel Xeon).", "BoltzTraP2, band interpolation and Boltzmann transport, 3 runs (6 atoms, 8 bands): from 13 s to 16 s (both of those: 199 irreducible k-points) on 4 vCPUs (AMD EPYC), summing to 44 s.", "BoltzTraP2, band interpolation and search for valleys (6 atoms, 8 bands, 72 irreducible k-points): 2 s on 4 vCPUs (Intel Xeon).", "Together these used 13 vCPU-minutes."]}}